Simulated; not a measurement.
{"formula": "SrLa2ZnO5", "space_group": "I4/mcm", "property": "refractive index and optical absorption", "method": {"name": "r²SCAN by independent particles, moved to HSE06's gap, without excitons, local fields, phonons or spin–orbit coupling", "program": "dft", "known_error": "In our tests on 54 crystals with direct gaps over 1.2 eV, it missed the refractive index measured below the gap by 3% on average, while Abbe numbers were about a quarter too high, and absorption near the edge was often only half the measured."}, "notes": ["r²SCAN misplaces the f levels of La, so the transitions from or to them are unreliable.", "Coordinates of k are in the reciprocal axes of the conventional cell.", "The remaining notes are on the crystal's structure and ground state.", "The gap in r²SCAN is typically 20 to 30% too narrow, by our tests."], "structure": {"cell": {"a": 6.839, "c": 11.403}, "sites": [["Sr", "4a", 0, 0, 0.25], ["La", "8h", 0.1732, 0.6732, 0], ["Zn", "4b", 0, 0.5, 0.25], ["O", "4c", 0, 0, 0], ["O", "16l", 0.1494, 0.6494, 0.3632]], "relaxed_in": "r²SCAN", "starting_structure": "a calculated one from the Alexandria database"}, "values": {"refractive_index_at_long_wavelengths": 2.01, "electronic_permittivity": 4.04, "refractive_index_at_589_nm": 2.05, "refractive_index_at_589_nm_by_polarisation": {"across c": 2.06, "along c": 2.03}, "birefringence_at_long_wavelengths": 0.028, "birefringence_at_589_nm": 0.03, "abbe_number": 38, "onset_of_direct_absorption_at_1_per_μm_eV": 5.41, "onset_above_band_gap_eV": 0.62, "onset_of_direct_absorption_at_10_per_μm_eV": 5.81, "direct_absorption_at_589_nm_per_μm": 0, "efficiency_of_an_ideal_solar_cell_0.5_μm_thick_by_direct_absorption_percent": 0.0}, "ground_state": {"method": "r²SCAN", "program": "dft", "energy_above_hull_meV_per_atom": 36, "magnetic_order": "none"}, "notes_on_the_results": {"notes": ["Every transition is moved up by 1.03 eV, which makes the least direct gap 5.01 eV, as in HSE06. The band gap in HSE06 is 4.79 eV, and without phonons nothing is absorbed between the two.", "The transition across r²SCAN's least direct gap, at the zone-boundary point k = (0, 0, 1), is forbidden or nearly so: its Kane energy 2|p|²/m is under 0.01 eV. The first transition at that point whose mean Kane energy is 1 eV or more lies 0.92 eV higher.", "Direct absorption that is under 1 per μm, but can still matter in a thick piece, begins at the least direct gap of 5.01 eV.", "Some polarisation reaches 1 per μm at 5.40 eV, and at 5.54 eV all of them do, a spread of 0.14 eV. By axis, it is first reached at 5.40 eV across c and 5.54 eV along c.", "Up to 12 eV, the mean ε₂, smoothed, has a peak of 6.6 at 7.5 eV.", "The onsets share the error of HSE06's gap. In our tests on crystals other than halides to which it gave 4 to 6 eV, HSE06 missed 14 measured band gaps by 0.4 eV on average, nearly always too narrow, and 28 edges of absorption by as much, either way."]}, "run_times": {"this_property": ["HSE06 single point with band energies (18 atoms, 3×3×3 k-mesh, bands at 6 k-points): 35 s on 16 vCPUs (AMD EPYC).", "r²SCAN single point with independent-particle optics, 2 runs (18 atoms, 75 k-points): 19 s (1 k-point for the optics, 91 empty bands) and 4.1 min (115 empty bands) on 4 vCPUs (AMD EPYC).", "Together these used 27 vCPU-minutes."]}}